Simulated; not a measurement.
{"material": "amorphous SiO₂/largely crystalline HfO₂ with an oxide layer of 50% P and 50% U", "family": "dipole layers between amorphous silica and largely crystalline hafnia", "design": {"dopant": "U", "codopant": "P", "share": 50}, "added_cations_1e14_per_cm2": {"P": 3.63, "U": 3.63}, "method": "Learned potentials made this structure. NEP89 quenched the two films, and PET-MAD relaxed them, and then, with every mass set to 25 u, melted the middle of the stack at 5000 K, held it at 3200 K for 4.5 ps, cooled it to 1400 K in 9 ps and then to 100 K, and relaxed it. r²SCAN at 500 eV (PAW, Γ point, dipole correction) then relaxed it for up to 12 steps, towards 0.12 eV/Å. Atoms tagged 0 stayed where the potentials put them, and those tagged 2 moved as one body. The undoped stacks' and crystalline oxides' values were calculated beforehand in the DFT code, with the same PAW files. A threshold shift is the vacuum step of a blank, which is the same stack with a layer of HfO₂, less this stack's. In trials with P alone, no chain of bonds joined the silica to the hafnia in 3 of 16 cells. The shift of such a cell is that of two separate faces with the oxide between them, and not of a bonded gate stack.", "check_against_measurements": "This method missed its check: for six elements, differences between mean shifts were 0.32 V off, where 0.25 was allowed and predicting no change gives 0.44. That supports a large change's direction, and not its size. The other quantities are unchecked. No measured shift was compared for P. No measured shift was compared for U.", "limits": "There is no silicon channel, gate metal or fixed charge, and the layer was put at the interface by hand. The potentials have no explicit long-range electrostatics. PET-MAD's energies favour large dipoles more than r²SCAN's do, so it probably exaggerates differences between layers. The slab's free faces can set its gap. The melt's height is fixed by an assumed volume for each oxide, which the added thickness mostly repeats.", "note": "This is one small glass. Its step scatters from glass to glass by 0.6 to 1.2 V, depending on the layer, so only the mean of many is a prediction. A state's shares are as the DFT code divides it among the atoms, and another division would give other shares.", "zero_of_the_shifts": "The blank only adds HfO₂ to HfO₂, which should shift nothing, yet its vacuum step lies 0.26 ± 0.05 V from that of the stack with no layer, for an unknown cause. So the zero of these shifts is unsure by about that much, and those from the blank were mostly more negative than the measured ones.", "threshold_shift_of_all_cells_V": {"mean": -0.467, "standard_error": 0.073, "cells": 119, "mean_from_the_stack_with_no_layer": -0.19}, "r2SCAN": {"vacuum_step_hafnia_less_silica_eV": -0.968, "slab_gap_eV": 1.253, "highest_filled_state_shares": {"O": 0.96, "Si": 0.0, "Hf": 0.04, "U": 0.0, "P": 0.0}, "lowest_empty_state_shares": {"O": 0.08, "Si": 0.0, "Hf": 0.0, "U": 0.91, "P": 0.0}, "threshold_shift_V": -0.728, "largest_force_left_eV_per_angstrom": 0.9, "dopants": {"P": {"effective_coordination_number": 3.98, "oxygen_bond_angstrom": 1.538, "share_of_its_oxygens_on_Si": 0.06, "share_of_its_oxygens_on_Hf": 0.88}, "U": {"effective_coordination_number": 3.66, "oxygen_bond_angstrom": 1.961, "share_of_its_oxygens_on_Si": 0.12, "share_of_its_oxygens_on_Hf": 0.62}}, "Si_O_Si_bridges": 44, "oxygens_on_one_Si": 8, "O_O_bonds": 0}, "structure_from_the_learned_potentials": {"cell_angstrom": [10.5, 10.5, 31.0], "elements": "O O O O O Si Si O O O O O O O Si O O Si O O O Si Si Si Si O O Si O O O Si O Si O O O O O O O Si O O O Si O Si O O Si Si O O Si O Si O O Si Si O O O Si O Si O O Si O Si O O O O Hf Hf O Hf Hf O O O O O O O O Hf O O Hf Hf O Hf O Hf Hf O O O Hf O Hf Hf O Hf O Hf O O O O Hf O Hf Hf O Hf O Hf O Hf O O O O O O O O O O O O O O O Hf Hf Hf O O U O O O O O O O U O O O O O O U P O O P O O P P O U O O O O", "tags": "000100001100000111100001011101001111100100100110101111101101001110011110211212212211111222212122211111211222112122121222111211122212112221212112111111111111111111111111111111", "positions_angstrom": [[8.595, 2.858, 5.447], [7.49, 2.323, 7.757], [4.572, 2.184, 8.041], [3.617, 2.348, 13.069], [8.938, 7.068, 8.698], [7.246, 3.088, 6.348], [4.482, 1.883, 6.452], [7.182, 4.684, 6.63], [8.268, 3.616, 12.425], [2.998, 1.118, 9.689], [0.291, 10.341, 8.111], [3.583, 8.041, 5.995], [9.866, 8.601, 6.405], [5.073, 6.066, 6.559], [10.054, 2.414, 6.049], [10.398, 4.84, 11.785], [2.497, 5.57, 12.093], [3.889, 2.528, 9.504], [4.977, 2.376, 10.695], [5.875, 2.416, 5.768], [7.478, 7.368, 6.597], [3.532, 6.531, 6.599], [8.811, 2.454, 8.679], [5.476, 8.435, 11.336], [6.568, 6.095, 7.133], [8.874, 3.65, 9.785], [4.603, 9.473, 10.409], [4.944, 2.854, 12.248], [2.935, 6.519, 8.119], [3.352, 4.12, 9.815], [10.207, 0.818, 5.711], [3.209, 9.513, 6.582], [8.423, 5.213, 17.721], [0.648, 8.97, 11.363], [2.021, 9.34, 10.61], [4.17, 9.578, 14.898], [8.984, 1.13, 9.595], [2.65, 5.409, 5.785], [6.499, 6.269, 8.754], [6.251, 2.116, 12.889], [4.184, 0.282, 6.207], [2.167, 3.931, 6.326], [1.177, 5.927, 9.887], [8.343, 9.506, 8.224], [10.048, 2.59, 7.659], [7.638, 6.849, 9.769], [5.032, 4.177, 19.601], [9.527, 10.202, 9.121], [8.12, 5.828, 10.918], [0.786, 3.398, 5.623], [4.072, 5.819, 12.461], [5.778, 9.239, 14.433], [9.908, 9.28, 10.375], [6.893, 8.079, 10.562], [1.05, 5.936, 11.512], [2.064, 4.099, 7.96], [3.213, 9.979, 9.7], [5.762, 9.134, 12.791], [1.741, 9.798, 5.987], [8.922, 4.448, 11.208], [8.673, 8.107, 7.429], [3.147, 9.31, 8.185], [0.601, 7.44, 11.882], [7.17, 0.153, 17.85], [10.206, 0.479, 13.572], [3.262, 2.797, 5.921], [2.335, 5.307, 9.031], [8.644, 7.832, 16.842], [8.897, 1.115, 12.846], [7.815, 2.289, 13.226], [0.391, 9.832, 12.697], [0.245, 10.005, 6.521], [3.965, 2.794, 25.487], [4.042, 1.587, 16.979], [3.457, 1.112, 19.686], [1.523, 2.794, 25.547], [7.858, 3.877, 16.3], [2.672, 4.543, 25.121], [9.173, 8.043, 23.533], [3.233, 9.624, 19.24], [0.084, 6.292, 24.023], [9.213, 9.798, 25.483], [3.501, 9.541, 21.218], [1.742, 9.151, 15.314], [3.846, 3.615, 15.467], [10.219, 4.228, 19.443], [7.932, 2.294, 14.874], [9.213, 2.797, 25.485], [6.771, 2.795, 25.54], [2.671, 1.043, 25.12], [6.452, 1.046, 23.722], [9.989, 6.404, 21.806], [7.918, 4.545, 25.114], [4.503, 0.902, 21.407], [1.523, 9.791, 25.546], [0.086, 2.795, 24.017], [9.175, 1.051, 23.529], [10.367, 8.425, 15.875], [0.319, 2.773, 18.305], [7.743, 5.384, 20.32], [3.446, 7.52, 16.271], [9.985, 9.857, 21.852], [2.672, 8.042, 25.123], [10.447, 2.818, 21.93], [5.126, 6.244, 15.673], [5.334, 6.295, 24.013], [6.448, 4.546, 23.723], [7.919, 8.044, 25.115], [4.969, 4.476, 12.255], [5.135, 8.11, 21.1], [3.925, 1.046, 23.535], [5.402, 6.191, 21.82], [6.772, 6.296, 25.538], [3.965, 9.798, 25.492], [9.443, 4.476, 21.21], [3.923, 8.049, 23.536], [9.031, 8.142, 21.461], [7.922, 1.046, 25.112], [1.2, 1.044, 23.731], [0.087, 9.793, 24.016], [1.394, 4.47, 14.539], [6.222, 4.37, 21.228], [5.184, 2.754, 21.928], [5.334, 2.795, 24.014], [0.96, 5.144, 16.941], [6.067, 6.754, 17.735], [3.939, 5.286, 17.356], [1.198, 4.546, 23.735], [1.525, 6.292, 25.553], [3.968, 6.295, 25.489], [7.878, 0.002, 20.246], [6.773, 9.796, 25.541], [5.942, 1.425, 19.73], [1.512, 6.249, 19.859], [9.17, 4.551, 23.53], [3.921, 4.549, 23.533], [9.213, 6.294, 25.494], [7.216, 7.894, 20.638], [1.2, 8.039, 23.734], [8.213, 0.666, 16.205], [5.334, 9.796, 24.017], [9.264, 1.276, 21.291], [6.331, 3.018, 17.421], [6.45, 8.046, 23.724], [7.79, 6.875, 18.482], [10.083, 9.89, 17.531], [6.767, 10.362, 15.04], [5.745, 9.902, 21.971], [6.126, 7.835, 15.106], [9.115, 2.261, 17.164], [9.57, 4.531, 15.387], [1.403, 2.326, 16.482], [2.484, 2.52, 14.862], [9.634, 10.216, 14.96], [0.867, 1.541, 13.94], [0.278, 6.666, 15.048], [1.233, 9.528, 19.472], [7.925, 3.019, 21.311], [0.857, 7.853, 17.641], [2.573, 5.834, 18.509], [3.141, 8.967, 15.915], [6.547, 4.945, 15.363], [4.138, 6.223, 13.994], [6.687, 0.148, 19.301], [3.852, 7.608, 19.517], [10.336, 1.452, 19.642], [0.439, 5.178, 15.484], [0.196, 8.924, 18.562], [4.643, 7.041, 11.529], [4.485, 2.846, 18.21], [9.636, 8.197, 19.435], [5.602, 9.52, 19.364], [3.201, 9.752, 17.222], [2.414, 3.606, 18.705]]}, "structure_after_r2SCAN": {"cell_angstrom": [10.5, 10.5, 31.0], "elements": "O O O O O Si Si O O O O O O O Si O O Si O O O Si Si Si Si O O Si O O O Si O Si O O O O O O O Si O O O Si O Si O O Si Si O O Si O Si O O Si Si O O O Si O Si O O Si O Si O O O O Hf Hf O Hf Hf O O O O O O O O Hf O O Hf Hf O Hf O Hf Hf O O O Hf O Hf Hf O Hf O Hf O O O O Hf O Hf Hf O Hf O Hf O Hf O O O O O O O O O O O O O O O Hf Hf Hf O O U O O O O O O O U O O O O O O U P O O P O O P P O U O O O O", "tags": "000100001100000111100001011101001111100100100110101111101101001110011110211212212211111222212122211111211222112122121222111211122212112221212112111111111111111111111111111111", "positions_angstrom": [[8.595, 2.858, 5.447], [7.49, 2.323, 7.757], [4.572, 2.184, 8.041], [3.604, 2.491, 13.004], [8.938, 7.068, 8.698], [7.246, 3.088, 6.348], [4.482, 1.883, 6.452], [7.182, 4.684, 6.63], [8.258, 3.689, 12.349], [3.0, 1.139, 9.696], [0.291, 10.341, 8.111], [3.583, 8.041, 5.995], [9.866, 8.601, 6.405], [5.073, 6.066, 6.559], [10.054, 2.414, 6.049], [10.433, 4.893, 11.767], [2.55, 5.71, 12.046], [3.887, 2.546, 9.495], [5.0, 2.444, 10.67], [5.875, 2.416, 5.768], [7.478, 7.368, 6.597], [3.532, 6.531, 6.599], [8.811, 2.454, 8.679], [5.558, 8.573, 11.303], [6.568, 6.095, 7.133], [8.908, 3.679, 9.756], [4.653, 9.544, 10.348], [4.96, 2.98, 12.195], [2.935, 6.519, 8.119], [3.332, 4.126, 9.824], [10.207, 0.818, 5.711], [3.209, 9.513, 6.582], [8.57, 5.492, 17.401], [0.692, 9.009, 11.305], [2.071, 9.306, 10.555], [4.328, 9.893, 14.71], [8.988, 1.132, 9.597], [2.65, 5.409, 5.785], [6.499, 6.269, 8.754], [6.232, 2.224, 12.88], [4.184, 0.282, 6.207], [2.167, 3.931, 6.326], [1.186, 5.967, 9.875], [8.343, 9.506, 8.224], [10.048, 2.59, 7.659], [7.642, 6.873, 9.751], [4.969, 4.674, 19.376], [9.527, 10.202, 9.121], [8.145, 5.873, 10.901], [0.786, 3.398, 5.623], [4.112, 5.946, 12.481], [5.95, 9.532, 14.288], [9.92, 9.262, 10.35], [6.932, 8.133, 10.511], [1.074, 6.009, 11.498], [2.064, 4.099, 7.96], [3.242, 10.004, 9.673], [5.935, 9.43, 12.65], [1.741, 9.798, 5.987], [8.963, 4.505, 11.161], [8.673, 8.107, 7.429], [3.147, 9.31, 8.185], [0.608, 7.507, 11.894], [7.405, 0.623, 17.771], [10.223, 0.616, 13.391], [3.262, 2.797, 5.921], [2.335, 5.307, 9.031], [8.81, 8.053, 16.651], [8.868, 1.178, 12.69], [7.816, 2.359, 13.129], [0.508, 10.028, 12.535], [0.245, 10.005, 6.521], [4.057, 3.302, 25.259], [4.775, 1.499, 17.171], [3.526, 1.639, 19.484], [1.615, 3.301, 25.319], [7.977, 4.148, 16.012], [2.764, 5.051, 24.894], [9.265, 8.55, 23.305], [3.406, 10.149, 18.904], [0.176, 6.8, 23.795], [9.305, 10.306, 25.255], [3.583, 10.009, 20.885], [1.899, 9.247, 14.948], [3.95, 3.363, 15.612], [10.279, 4.709, 19.281], [8.041, 2.445, 14.752], [9.305, 3.305, 25.257], [6.863, 3.303, 25.312], [2.763, 1.55, 24.892], [6.544, 1.553, 23.494], [9.971, 6.928, 21.519], [8.01, 5.052, 24.886], [4.54, 1.374, 21.229], [1.615, 10.299, 25.318], [0.178, 3.302, 23.789], [9.267, 1.559, 23.301], [10.55, 8.573, 15.633], [0.405, 3.264, 18.119], [7.774, 5.775, 19.978], [3.688, 7.889, 16.169], [10.12, 10.363, 21.627], [2.764, 8.549, 24.895], [10.532, 3.322, 21.708], [5.327, 6.521, 15.57], [5.426, 6.803, 23.785], [6.54, 5.053, 23.495], [8.011, 8.552, 24.887], [4.992, 4.598, 12.206], [5.217, 8.573, 20.818], [4.017, 1.553, 23.307], [5.501, 6.678, 21.572], [6.864, 6.803, 25.31], [4.057, 10.305, 25.264], [9.497, 4.951, 21.034], [4.015, 8.557, 23.308], [9.079, 8.699, 21.231], [8.014, 1.553, 24.884], [1.292, 1.552, 23.503], [0.179, 10.3, 23.788], [1.594, 4.526, 14.512], [6.212, 4.832, 20.967], [5.242, 3.237, 21.7], [5.426, 3.302, 23.786], [0.906, 5.22, 16.828], [6.277, 7.045, 17.56], [4.044, 5.535, 17.063], [1.29, 5.053, 23.508], [1.617, 6.8, 25.325], [4.06, 6.803, 25.261], [7.952, 0.406, 20.178], [6.865, 10.303, 25.313], [6.081, 1.896, 19.591], [1.808, 6.54, 19.749], [9.262, 5.059, 23.302], [4.013, 5.057, 23.305], [9.305, 6.802, 25.266], [7.304, 8.303, 20.286], [1.292, 8.547, 23.506], [8.479, 0.879, 16.116], [5.426, 10.304, 23.789], [9.363, 1.77, 21.1], [6.473, 3.549, 17.314], [6.542, 8.554, 23.496], [8.033, 7.11, 18.309], [10.186, 10.213, 17.232], [6.956, 10.583, 14.977], [5.79, 10.373, 21.736], [6.254, 8.076, 14.863], [9.282, 2.607, 16.931], [9.67, 4.758, 15.029], [1.646, 2.35, 16.506], [2.506, 2.524, 14.778], [9.73, 10.309, 14.754], [0.775, 1.764, 13.845], [0.528, 6.8, 14.898], [1.392, 9.977, 19.143], [7.982, 3.526, 21.118], [0.977, 8.169, 17.448], [2.832, 6.13, 18.38], [3.26, 9.254, 15.67], [6.638, 5.163, 15.066], [4.132, 6.254, 14.04], [6.813, 0.604, 19.17], [3.984, 8.085, 19.203], [10.401, 1.926, 19.433], [0.555, 5.304, 15.329], [0.338, 9.314, 18.306], [4.725, 7.206, 11.639], [4.66, 3.12, 18.019], [9.778, 8.644, 19.219], [5.687, 10.026, 19.133], [3.071, 10.172, 16.874], [2.463, 4.072, 18.559]]}, "run_times": ["melt and quench of 2 cells with the learned potential PET-MAD, 64 runs (174 atoms): 2,369 to 5,615 s each on 4 vCPUs (AMD EPYC, Intel Xeon).", "r²SCAN relaxation, 128 runs (174 atoms): 483 to 8,116 s each on 16 vCPUs (AMD EPYC, Intel Xeon).", "HSE06 single point, 4 runs (174 atoms): 619 to 844 s each on 16 vCPUs (AMD EPYC)."]}